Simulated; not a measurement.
{"reaction": "BeH2 → BeH + H", "what": "Loss of H from beryllium dihydride as a radical, in the gas", "about": "Each species is calculated as one uncharged molecule in vacuum, in its lowest form found, whatever its form in a real solid, liquid or vapour. Molecules are chosen to fill series, and some have never been made.", "series": ["Loss of H from MH2 as a radical, in the gas", "Loss of X from BeX2 as a radical, in the gas"], "method": {"program": "The DFT code, in Gaussian basis sets, with all electrons and scalar relativity (X2C).", "structures": "Shapes, conformers and spins were searched with the learned potential OrbMol-v2. The lowest few of each spin were then relaxed in PBE0-D3(BJ), which also gave the harmonic vibrations. That used x2c-TZVPPall on C and H, and the energies' basis on other atoms.", "energies": "Single points on those structures, each with a search for lower electronic states, in x2c-TZVPPall (quadruple zeta from K on) with added diffuse functions, and with no counterpoise correction. Open shells are unrestricted, and so is a singlet where that lowers it. Each species has the spin that is lowest in ωB97M-V, which is the main method. ωB97M(2) is a double hybrid.", "CCSD(T)": "On restricted Hartree–Fock orbitals, in x2c-TZVPPall, plus MP2's change on going to x2c-QZVPPall with added diffuse functions. Hf to Hg instead have cc-pwCVTZ-PP and cc-pwCVQZ-PP, with core potentials. The valence is correlated, with any shells just under it, and the rest is frozen. It isn't extrapolated to a complete basis.", "thermal_terms": "An ideal gas at 1 bar, of rigid rotors with PBE0-D3(BJ)'s unscaled harmonic vibrations. The entropy of modes under about 100 cm⁻¹ is damped by Grimme's formula. Only one conformer counts, so entropies and free energies of floppy molecules are rough. All the methods share these terms, and the spin–orbit shift.", "charges_and_bond_orders": "Intrinsic charges and spin populations come from the DFT code's own form of intrinsic atomic orbitals, and bond orders are Wiberg–Mayer indices in similar orbitals.", "spin_orbit_coupling": "Only degenerate radicals' first-order lowering is counted, from their PBE0 orbitals, or for a free atom from the DFT code's built-in PBE atom."}, "check_against_measurements": "This reaction counts as unchecked, as the check had too few cases like it. On 36 measured main-group bond enthalpies (nearly all to H, halogens or alkyls, and none of them to Ga or In), ωB97M-V is off by a mean of 10 kJ/mol (3.1%), and passes the marks that were set beforehand.", "check_of_the_search": "Of 139 random reactions that were searched again, with 2.5 times the effort and other random starts, 0 of 263 species and 2 of 32 saddles came out over 4 kJ/mol lower. The largest fall in a barrier was 41 kJ/mol (13%). The reaction enthalpies moved by a mean of 0.1 kJ/mol (0.04%). That leaves out 1 whose repeat hadn't ended.", "products_less_reactants": {"enthalpy_at_298_K_kJ_per_mol": {"ωB97M-V": 405.5, "PBE0-D3(BJ)": 371.7, "r²SCAN-D4": 372.7, "ωB97M(2)": 389.8, "CCSD(T)": 393.0}, "agreement": "The 5 values agree on its sign. They span 34 kJ/mol, or 8% of ωB97M-V's.", "its_parts_kJ_per_mol": {"ωB97M-V electronic energy": 421.6, "spin–orbit shift": 0.0, "PBE0-D3(BJ) zero-point energy": -21.8, "heating to 298 K": 5.6}, "PBE0-D3(BJ)_entropy_at_298_K_J_per_mol_K": 116, "ωB97M-V_Gibbs_energy_at_1_bar_kJ_per_mol": {"298 K": 371, "500 K": 347, "700 K": 322}, "D3(BJ)_dispersion's_part_of_PBE0's_value_kJ_per_mol": 0.4}, "the_broken_bond_in_PBE0-D3(BJ)": {"ligand": "H", "distances_Å": {"Be–H": 1.338}, "bond_order": 0.53, "relaxed_force_constant_N_per_m": 241, "ligand's_intrinsic_charge_e": -0.6, "ligand's_Bader_charge_e": -0.84, "electronic_energy_to_part_the_unrelaxed_fragments_kJ_per_mol": 386, "their_relaxation_afterwards_kJ_per_mol": {"the rest": 0, "the ligand": 0}}, "ceilings_on_the_rate": {"method": "A rough ceiling, as no path was searched: the equilibrium constant, times the rate at which the two products would rejoin if every collision of hard spheres 5 Å across did so, and at most kT/h. A barrier to rejoining, a change of spin or the need to line up makes the real rate lower, perhaps by powers of ten. It's the forward rate alone, in the high-pressure limit, so a small molecule at a reactor's pressure can be far slower, and a surface far faster. The rates aren't checked against measurements, and an error of 10 kJ/mol changes one 8-fold at 300 °C. The methods share their entropies, whose error can be tenfold too, and isn't in the spread.", "200 °C": {"log10_of_the_rate_per_s": {"ωB97M-V": -28.0, "PBE0-D3(BJ)": -24.3, "r²SCAN-D4": -24.4, "ωB97M(2)": -26.3, "CCSD(T)": -26.7}, "spread_across_methods_in_powers_of_ten": 3.7, "in_ωB97M-V": {"set_by": "the products' parting", "ΔH_kJ_per_mol": 407, "log10_of_the_prefactor_of_exp(−ΔH/RT)_per_s": 16.9}}, "300 °C": {"log10_of_the_rate_per_s": {"ωB97M-V": -20.2, "PBE0-D3(BJ)": -17.1, "r²SCAN-D4": -17.2, "ωB97M(2)": -18.8, "CCSD(T)": -19.1}, "spread_across_methods_in_powers_of_ten": 3.1, "in_ωB97M-V": {"set_by": "the products' parting", "ΔH_kJ_per_mol": 408, "log10_of_the_prefactor_of_exp(−ΔH/RT)_per_s": 17.0}}, "400 °C": {"log10_of_the_rate_per_s": {"ωB97M-V": -14.7, "PBE0-D3(BJ)": -12.1, "r²SCAN-D4": -12.2, "ωB97M(2)": -13.5, "CCSD(T)": -13.8}, "spread_across_methods_in_powers_of_ten": 2.6, "in_ωB97M-V": {"set_by": "the products' parting", "ΔH_kJ_per_mol": 409, "log10_of_the_prefactor_of_exp(−ΔH/RT)_per_s": 17.0}}}, "species": [{"species": "BeH2", "name": "beryllium dihydride", "formula": "H2Be", "spin": "singlet", "starts_relaxed": {"by the learned potential": 8, "by DFT, until clearly higher": 3}, "in_PBE0-D3(BJ)": {"bonds_to_the_centre": [{"ligand": "H", "count": 2, "distances_Å": {"Be–H": 1.338}, "bond_order": 0.53, "relaxed_force_constant_N_per_m": 241, "ligand's_intrinsic_charge_e": -0.6}], "angles_degrees": {"H–Be–H": [180]}, "centre's_charge_e": {"intrinsic": 1.21, "Bader": 1.69}, "dipole_moment_D": 0.0, "highest_filled_level_eV": -8.81, "orbital_gap_eV": 7.95, "zero_point_energy_kJ_per_mol": 33.9, "entropy_at_298_K_J_per_mol_K": 175, "strongest_harmonic_infrared_bands_[cm⁻¹,km/mol]": [[711, 655], [2230, 245]], "atoms_Å": "Be 0.000 0.000 0.000; H 1.248 -0.128 0.466; H -1.247 0.128 -0.466"}}, {"species": "BeH", "name": "beryllium monohydride", "formula": "HBe", "spin": "doublet", "⟨S²⟩_in_ωB97M-V": 0.75, "starts_relaxed": {"by the learned potential": 8, "by DFT, until clearly higher": 1}, "in_PBE0-D3(BJ)": {"bonds_to_the_centre": [{"ligand": "H", "count": 1, "distances_Å": {"Be–H": 1.356}, "bond_order": 0.56, "relaxed_force_constant_N_per_m": 218, "ligand's_intrinsic_charge_e": -0.73}], "centre's_charge_e": {"intrinsic": 0.73, "Bader": 0.84}, "centre's_intrinsic_spin_population": 0.74, "dipole_moment_D": 0.26, "highest_filled_level_eV": -5.71, "orbital_gap_eV": 4.08, "zero_point_energy_kJ_per_mol": 12.1, "entropy_at_298_K_J_per_mol_K": 177, "strongest_harmonic_infrared_bands_[cm⁻¹,km/mol]": [[2022, 146]], "atoms_Å": "Be 0.000 0.000 0.000; H -1.033 0.347 0.807"}}, {"species": "H", "name": "hydrogen atom", "formula": "H", "smiles": "[H]", "spin": "doublet", "⟨S²⟩_in_ωB97M-V": 0.75}], "run_times": ["search over shapes, conformers and spins, with the learned potential OrbMol-v2, 2 runs (2 to 3 atoms): 11 to 13 s each on 4 vCPUs (AMD EPYC).", "PBE0-D3(BJ) relaxations and vibrations, in the DFT code, 3 runs (1 to 3 atoms): 4 to 19 s each on 4 vCPUs (AMD EPYC, Intel Xeon).", "single points in four functionals, with PBE0's charges and bond orders, in the DFT code, 3 runs (1 to 3 atoms): 7 to 17 s each on 4 vCPUs (AMD EPYC, Intel Xeon).", "CCSD(T) in a triple-zeta basis, and MP2 in a quadruple-zeta one, in the DFT code, 3 runs (1 to 3 atoms): 2 to 7 s each on 4 vCPUs (AMD EPYC).", "PBE0-D3(BJ) single points of the two unrelaxed fragments, in the DFT code (2 atoms): 8 s on 4 vCPUs (AMD EPYC)."]}